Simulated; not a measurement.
{"formula": "Tm2Ti2O7", "space_group": "Fd-3m", "property": "lattice thermal conductivity", "of": {"temperature_K": 300}, "method": {"name": "the phonons' Boltzmann equation with three-phonon, four-phonon and isotope scattering, and wave-like tunnelling between branches, on forces from r²SCAN", "program": "Our DFT code, phono3py 4.13 and FourPhonon 1.3, with our own scripts for the force constants", "known_error": "In our tests near 300 K, some in PBEsol, crystals that were too anharmonic for this method or had imaginary modes came out at 0.3 to 4 times the measured value."}, "notes": ["The crystal is taken as perfectly ordered, and any mixing of its elements on one kind of site, as in a solid solution, would usually lower the conductivity, and greatly if their masses differ widely.", "Wavevectors q are in the reciprocal axes of the conventional cell.", "Our tests of these vibrations against measurement had no crystal with a partly filled 4f shell in the core.", "The remaining notes are on the crystal's structure and ground state.", "A real form can lie above another if it is made at high pressure or temperature. DFT can also misrank two forms, as r²SCAN puts rutile above anatase, and hcp Co above bcc.", "Tm is calculated as trivalent, with its 4f electrons held in the core, so their moment and levels are left out. Its PAW file is pslibrary's, regenerated with an added f projector that was set by agreement with VASP.", "Tm's empty 4f level may really lie below the conduction band, and narrow the gap.", "The gap in r²SCAN is usually too narrow, unless a real 4f level lies inside it."], "caution": "Some of these results are doubtful; see the notes after them.", "values": {"conductivity_W_per_m_K": null}, "structure": {"origin_choice": 2, "cell": {"a": 9.996}, "sites": [["Tm", "16c", 0, 0, 0], ["Ti", "16d", 0.5, 0.5, 0.5], ["O", "8a", 0.125, 0.125, 0.125], ["O", "48f", 0.4176, 0.125, 0.125]], "relaxed_in": "r²SCAN", "starting_structure": "a calculated one from the Materials Project"}, "ground_state": {"method": "r²SCAN", "program": "our DFT code", "energy_above_hull_meV_per_atom": 16, "magnetic_order_without_4f_moments": "none"}, "notes_on_the_results": {"notes": ["The conductivity isn't settled, since at 300 K the calculated widths of its phonons are on average 29.6% of their frequencies, counting none as over 100%, and we trust this perturbation theory only up to 8%. Without four-phonon scattering, whose calculated rates are unsure once they are so high, the mean width would be 16.9%. The fitted force constants give no imaginary phonon.", "The solution itself came to 1.66 W/(m K), as a mean over directions. That and the figures below may be far off, and count as no values. In our tests, crystals that were too anharmonic mostly came out at 0.4 to 0.9 times their measured conductivities, but CuI at 4 times. The force constants were fitted to the forces in 32 randomly displaced supercells, with Born charges found by perturbation theory in our DFT code with r²SCAN.", "The heat capacity is 2.83 MJ/(m³ K). In displacements as large as classical thermal motion's, the cubic forces are 13% of the harmonic ones. The strongest bonds set that figure, which says little of a loosely held atom. Over all the modes, most of which carry little heat, the phonons' widths are on average 29.6% of their frequencies, and would be 16.9% without four-phonon scattering. Four-phonon collisions make 26% of the scattering of those that carry the heat.", "Half of the heat is carried by phonons below 170 cm⁻¹, and nine tenths below 461, in a spectrum that reaches 825. Half is carried by free paths of over 0.42 nm, in modes that hold 5.0% of the heat capacity. Half is carried by phonons that are faster than 3.0 km/s, and half by those that live longer than 0.14 ps. These medians follow whichever modes still carry the heat, so more scattering can raise them.", "By frequency, in steps of 100 cm⁻¹ from zero, the shares of the heat are 16, 44, 11, 12, 12 and 3%, with 3% above 600. By branch, counted from the lowest at each wavevector, the first 6 carry 0, 1, 1, 5, 5 and 3%, and the other 60 together 86%.", "These are the 8 modes with the largest shares of the heat on this mesh of 343 wavevectors, each with its number of equivalent wavevectors, its frequency, speed and lifetime, and their joint share: branch 4 at q = (1/7, 1/7, 1/7), ×8, 31 cm⁻¹, 3.0 km/s, 1.8 ps, 3.0%; branch 5 at q = (1/7, 1/7, 1/7), ×8, 31 cm⁻¹, 3.0 km/s, 1.8 ps, 3.0%; branch 12 at q = (4/7, 4/7, 2/7), ×24, 121 cm⁻¹, 6.9 km/s, 0.17 ps, 2.7%; branch 13 at q = (4/7, 2/7, 2/7), ×24, 124 cm⁻¹, 5.6 km/s, 0.23 ps, 2.4%; branch 13 at q = (4/7, 4/7, 2/7), ×24, 125 cm⁻¹, 5.8 km/s, 0.18 ps, 2.1%; branch 20 at q = (2/7, 2/7, 0), ×12, 174 cm⁻¹, 8.3 km/s, 0.17 ps, 1.9%; branch 13 at q = (3/7, 3/7, 1/7), ×24, 121 cm⁻¹, 6.8 km/s, 0.12 ps, 1.9%; branch 6 at q = (1/7, 1/7, 1/7), ×8, 51 cm⁻¹, 4.7 km/s, 0.41 ps, 1.8%. The modes nearest Γ also stand for the longer waves that the mesh misses, so their shares, and those of the lowest frequencies, depend on the mesh. The four-phonon rates are sampled at random, so the lifetime and share of a mode that is scattered mostly that way can be far off.", "It would be 12% higher without four-phonon scattering, the same with one isotope of each element, and the same by relaxation times. Tunnelling between modes gives 78% of it, or 1.3 W/(m K), which is left out of the shares of the heat above. In grains of 100 nm, whose walls scatter every phonon, it is 1.66 W/(m K), or 100% as much. That includes 1.3 W/(m K) of tunnelling, which was calculated again with the walls' scattering added to the modes' widths. Of the heat in those grains, tunnelling aside, half is carried below 171 cm⁻¹ and nine tenths below 461, and the lowest three branches carry 2%. Tunnelling isn't calculated again for the mean values without four-phonon scattering and with one isotope of each element, but is held at 1.3 W/(m K).", "By the fitted force constants, the lowest optical mode at Γ is 20 cm⁻¹, with 97% of its kinetic energy on Tm; and the lowest mode of the waves that double the cell, at L, is 23 cm⁻¹, moving the atoms mostly across the wavevector, with 100% of its kinetic energy on Tm. Under 40 cm⁻¹ the fit can be off by tens of cm⁻¹, and can hide a weak instability. A mode can be low because its atoms are heavy, so these shares needn't show which atom is held most loosely.", "At 300 K its phonons are strongly damped. Heat then also shifts their frequencies, which is left out, and can change the value by a third or more. The 4f levels of Tm, which scatter phonons and hold heat in a real crystal, are left out.", "A separate calculation of its harmonic spectrum, by frozen waves, found no imaginary mode at its own wavevectors.", "The remaining notes are on the crystal's structure and ground state.", "The crystal lies 16 meV per atom above another structure of this formula, one from the Materials Project in space group P2_1."]}, "run_times": {"this_property": ["Drawing of randomly displaced supercells: 2 s on 4 vCPUs (AMD EPYC).", "Our DFT code, r²SCAN single point, 24 runs: from 8 s (66 atoms, 9 k-points) to 36 s (110 atoms, 2×2×2 k-mesh) on 16 vCPUs, summing to 6.3 min.", "Our DFT code, r²SCAN single point, 12 runs: from 19 s to 26 s (both of those: 66 atoms, 4 k-points) on 4 vCPUs (AMD EPYC), summing to 4.5 min.", "Our DFT code, r²SCAN DFPT permittivity and Born charges with their ground state (22 atoms, 4×4×4 k-mesh, 6×6×6 k-mesh for the field's response in a reduced basis): 2.2 min on 16 vCPUs (AMD EPYC).", "phono3py and FourPhonon, phonon Boltzmann transport with three-phonon scattering and randomly sampled four-phonon processes, after a fit of force constants to given forces (22 atoms, 343 three-phonon q-points): 99 s on 16 vCPUs (AMD EPYC).", "Together these used 3.0 vCPU-hours."]}}